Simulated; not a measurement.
{"formula": "Ti4V2In3C3", "space_group": "C2/c", "property": "orbital make-up of the electronic states", "method": {"name": "r²SCAN, with Löwdin's projections of the states", "program": "our DFT code", "known_error": "In our tests on 61 crystals, our DFT code and VASP agreed within 0.05 eV on a centre and 1 point on a share nine times in ten, but another choice of orbitals often changes a share by 10 to 60% of itself, and typically moves a centre by 0.1 eV, or by 0.3 for an early metal's d and 0.7 for a metal's p."}, "notes": ["Our DFT code projects the states on free atoms' orbitals, made orthogonal by Löwdin's method, and our own script averages over energy, so counts and shares are approximate.", "A shell's centre is the mean energy of the middle 80% of its filled states, over all its element's atoms, and its marks are the means around their 10% and 90% points. Its count includes its share of the bonds, so a formally empty shell has one too.", "Energies are from the Fermi level, and states are counted down to −17 eV. A shell may have gaps between its marks, so its centre is a mean and needn't be a level. Weight in a distant band can pull a mark far out, and the centre too.", "Densities of states are of both spins, and are converged to about 5%, except beside narrow peaks and in dips. Those at the Fermi level are averaged over about 0.1 eV, so beside a steep edge they take in its tail.", "The rest of the states lies in shells that aren't named, such as most elements' outer s, or in no orbital, as between the atoms. Most metals' empty p shells aren't projected on, so their neighbours' counts and shares take in part of that weight.", "These states are calculated without spin–orbit coupling, which would split In 5p."], "structure": {"cell": {"a": 9.276, "b": 5.359, "c": 14.216, "beta": 102.58}, "sites": [["Ti", "8f", 0.1105, 0.0797, 0.0809], ["Ti", "8f", 0.2212, 0.0851, 0.419], ["V", "8f", 0.0608, 0.4151, 0.9272], ["In", "4e", 0, 0.9056, 0.25], ["In", "8f", 0.1612, 0.4218, 0.2492], ["C", "4c", 0.25, 0.25, 0], ["C", "8f", 0.0817, 0.2548, 0.5]], "relaxed_in": "r²SCAN", "starting_structure": "a calculated one from the Open Quantum Materials Database"}, "values": {"filled_shells": {"Ti 3d": {"electrons_per_atom": 2.8, "centre_eV": -2.5, "lower_mark_eV": -6.7, "upper_mark_eV": -0.5}, "V 3d": {"electrons_per_atom": 3.8, "centre_eV": -2.41, "lower_mark_eV": -5.9, "upper_mark_eV": -0.5}, "In 5s": {"electrons_per_atom": 1.1, "centre_eV": -5.79, "lower_mark_eV": -9.0, "upper_mark_eV": -2.2}, "In 5p": {"electrons_per_atom": 2.3, "centre_eV": -3.24, "lower_mark_eV": null, "upper_mark_eV": -1.2}, "C 2p": {"electrons_per_atom": 3.3, "centre_eV": -4.01, "lower_mark_eV": -5.3, "upper_mark_eV": -3.0}}, "states_at_the_fermi_level_per_eV_per_atom": 0.46, "mean_states_per_eV_per_atom_in_ranges_from_the_fermi_level": {"−1.5 to 0 eV": 0.5, "−0.3 to 0 eV": 0.36, "0 to 0.3 eV": 0.62, "0 to 1.5 eV": 0.74}, "shares_at_the_fermi_level_percent": {"Ti 3d": 48, "V 3d": 41, "In 5p": 6, "C 2p": 2, "In 5s": 1, "the rest": 3}, "states_at_the_fermi_level_per_eV_per_atom_of_its_element": {"Ti 3d": 0.67, "V 3d": 1.13, "In 5s": 0.014, "In 5p": 0.1, "C 2p": 0.03}}, "ground_state": {"method": "r²SCAN", "program": "our DFT code", "energy_above_hull_meV_per_atom": 0, "magnetic_order": "none"}, "notes_on_the_results": {"notes": ["Part of In 5p lies far down, among the s bands, which pull its lower mark down to −7.6 eV, so that isn't given as a value.", "Within 1.5 eV of the Fermi level the density of states, per eV and atom and averaged over about 0.1 eV, is highest (1.08) at +1.20 eV. Within 1.5 eV of the Fermi level it is lowest (0.31) at −0.55 eV."]}, "run_times": {"this_property": ["Our DFT code, r²SCAN single point with density of states (24 atoms, 8×8×8 k-mesh, 15×15×15 k-mesh for the density of states): 4.2 min on 16 vCPUs (AMD EPYC)."]}}